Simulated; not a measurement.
{"title": "H₂O₂ breaking the Si–Si back bond of (*Si)₂Si(OH)₂, on Si(100)-(2×1), with one H on each dimer atom (after 1 H₂O)", "sort": "cleavage of a back bond", "process": "chemical etching, by neutral molecules or atoms in a vacuum, with no ions, light or solvent", "equation": "(*Si)₂Si(OH)₂ + H₂O₂(g) → (*Si)Si(OH)₃ + *Si(OH)", "notation": "A star marks an atom that is bound to the rest of the solid, a dot a dangling bond, and (g) one molecule or atom in the gas.", "surface": "Si(100)-(2×1), with one H on each dimer atom. On the reacting Si atom, OH took the place of H. The surface had already been through (*Si)₂(*SiH)Si(OH) + H₂O(g) → (*Si)₂Si(OH)₂ + *SiH₂. Each earlier step gave the lowest such product that a search found, whatever its barrier.", "molecules": ["H₂O₂, hydrogen peroxide"], "series": [{"series": "A molecule breaks one of a surface atom's bonds (the proton's relay: none; the surface: Si(100)-(2×1), with one H on each dimer atom; the site: 1; the bond: to *Si (a back bond); the atom's end groups: (OH)₂; the atom's bonds to the solid: 2; the earlier steps: 1 × H₂O)", "what_changes": "the etchant", "here": "H₂O₂"}, {"series": "A molecule breaks one of a surface atom's bonds (the etchant: H₂O₂; the proton's relay: none; the atom's end groups: (OH)₂; the atom's bonds to the solid: 2; the earlier steps: 1 × H₂O; the kind of bond: one to the solid)", "what_changes": "the surface and its site, and where an atom has unlike bonds the one that breaks", "here": "Si(100)-(2×1), with one H on each dimer atom; site 1; (*Si)₂Si(OH)₂; bond to *Si (a back bond)"}, {"series": "A molecule breaks one of a surface atom's bonds (the etchant: H₂O₂; the proton's relay: none; the surface: Si(100)-(2×1), with one H on each dimer atom; the site: 1; the atom's end groups at first: (OH); the kind of bond: one to the solid; the earlier steps' gas: H₂O)", "what_changes": "the number of earlier steps on that atom, and where an atom has unlike bonds the one that breaks", "here": "1, (*Si)₂Si(OH)₂, bond to *Si (a back bond)"}], "method": {"slab": "The slab was cut from the bulk crystal, with 7 atomic layers and an H-capped back. The lowest 2 layers and their H are held. For this record DFT relaxed all but the 32 held atoms of the slab's 84 (Si₅₆H₂₆O₂), in a periodic cell of 10.87 by 10.87 Å at 90° (1.18 nm²) that is 25 Å high.", "dft": "Plane-wave PAW DFT, with a cutoff of 540 eV (around which the plane waves fade out), a 2×2 mesh of k-points shifted from Γ by 0.5 and 0.5 of a step, Gaussian smearing of 0.01 eV and a dipole correction. Each gas is one molecule in a box, at the same cutoff. Structures were converged on r²SCAN+rVV10's own forces, to 0.03 eV/Å unless a doubt says otherwise, by our optimiser, in which a learned potential only chooses the next point. Each energy is then a single point with a search for lower electronic states, magnetic ones included. The values in HSE06-D3(BJ), rev-vdW-DF2, RPBE and ωB97M-V are such single points on r²SCAN+rVV10's structures, and not those methods' own minima or saddles. RPBE has no dispersion term, so can put a state that dispersion binds, as it does a large adsorbed molecule, far too high.", "search": "Paths were searched with the potential PET-MAD (PET-MAD-S 1.6, learned from r²SCAN without spin), with D3(BJ) added. From 2 choices of reacting atoms it relaxed 80 poses with the bonds half made, tried to climb from 16 of them to saddles, and drove the bonds from 26 other starts, and found 0 paths. A path, or another reaction altogether, may exist. Beside those counts, a second search from 40 new starts, with another learned potential, offered DFT no further path. Paths that begin after some other reaction were refused. That was so for 1 of the first search's tries, so another reaction may come first. Products with no other broken bond were also sought from every side of the bond. A further try sought open lines along which to lead the etchant to the bond, but none looked promising in PET-MAD, so DFT followed none.", "zero_point_terms": "They are harmonic, from the vibrations of 15 atoms at and around the reacting bonds, with all the others held.", "warnings": "The optimiser's points go through the program's interface for dynamics, which can warn of a trajectory's energy whenever the search jumps to an unrelated structure. A real change of electronic state at a given structure shows against its single point, and is then listed as a doubt."}, "known_errors": ["Where 17 saddles from the same search were set against experiments, mostly for small molecules on silicon and metals, r²SCAN+rVV10's energy from the gas was off by 0.38 eV on average (70% of their mean size), and too low in 16. Against seven measured activation energies of eliminations from silanes, halodisilanes and germanes in the gas, r²SCAN+rVV10 with zero-point terms was off by 0.18 eV on average (8%), and missed our mark on the changes between like reactions (0.28 eV off, or about 100% of their mean size). On those molecules ωB97M-V (7%) and CCSD(T) (5%) met our marks. The highest step of one atom's removal didn't predict the measured activation energies of eight whole etches of Si and SiO₂, and missed our mark. Three of those, all by halogens or their atoms, had a stage for which no path to a stable product was found, and the other five were off by 0.8 eV on average (about 80%).", "In a random 44 steps with a whole barrier, a harder search from another seed moved that by a mean 0.04 eV (3%), and lowered no highest saddle by over 0.05 eV, but in two it found only a barrier 0.3 or 0.5 eV (5 or 48%) higher. Of eight with a partial or stray path, it lowered one by 1.05 eV (75% of those barriers' mean). Of 11 with no barrier, it gave a saddle in one. ", "Energies are electronic ones, extrapolated to no smearing, with no zero-point, thermal or entropy terms and no spin–orbit coupling. They hold for this slab and coverage, and the slab's size wasn't varied for this case.", "A surface that earlier steps prepared may not be in its lowest form. "], "doubts": ["In this step both of the molecule's halves form new bonds. A step in which one atom is taken and the rest escapes as a radical wasn't searched, and may be easier.", "This is the flat monohydride, whereas a wafer that was last cleaned in HF is rougher and richer in H."], "reacting_bonds": {"mechanism_searched": "The reacting Si atom gains OH, and the Si atom from which it parts gains OH.", "where_the_product's_search_began": "directly", "bonds_to_form": ["Si49–O85", "Si41–O86"], "bonds_to_break": ["O85–O86", "Si49–Si41"]}, "outcome": "No path for this step was found, so the barrier is unknown. The search ended thus: “The search with the potential found no path.” The product is the lowest that a separate search with the potential found, relaxed by DFT. But a freer search for the etchant's first reaction there, which has a record of its own, did find a path on which this bond parts.", "values": [{"quantity": "barrier", "definition": "No path was found.", "eV": null}, {"quantity": "reaction energy", "definition": "The energy of the surface after the step less that of the reactants apart. It's negative where the step releases energy.", "eV": {"r²SCAN+rVV10": -4.99, "HSE06-D3(BJ)": -4.73, "rev-vdW-DF2": -4.6, "RPBE": -3.78, "ωB97M-V": -5.13}, "agreement": "The slab's 4 methods with dispersion agree on the sign, and span 0.53 eV, or 11% of r²SCAN+rVV10's value. RPBE, without dispersion, has the same sign as r²SCAN+rVV10.", "zero_point_term_to_add_eV": {"r²SCAN+rVV10": 0.09}}], "states": {"about": "All of these are r²SCAN+rVV10's, unless a key names another method. An atom's number is its place in the cell, and a bonded neighbour is any atom within about 1.3 times the sum of the covalent radii, which at a saddle can be a mere contact. Energies count from the surface before the step, with any arriving gas far away. Stiff vibrations are the harmonic ones above 1300 cm⁻¹, of the atoms around the reacting bonds alone. Bader's charges are left out where their basins were doubtful, and on a slab with covalent bonds between like atoms, where their signs can mislead. Löwdin's are on another scale, and are too positive by the electrons that their orbitals miss, as their mean shows. A slab's gap and edges are those of the whole thin slab at its k-points, surface states and underside included, so they aren't the material's own. Those points omit Γ, so they can overstate even the slab's gap, and serve only to compare states. Where a molecule has no bound empty level, its LUMO is a state of its box. The dipole is the whole cell's, and is positive where its positive end is on top.", "in_order": [{"state": "the surface before the step", "is": "a minimum", "lengths_Å": {"Si49–Si41": 2.36}, "stiff_vibrations_per_cm": [2162, 3697, 3828], "bonded_neighbours_Å": {"Si41": "Si37 2.35, Si49 2.36, Si50 2.36, Si34 2.37", "Si49": "O82 1.64, O80 1.65, Si41 2.36, Si48 2.36"}, "loewdin_charges_e": {"Si41": -0.06, "Si49": 1.12, "mean of all atoms": 0.04}, "gap_eV": {"r²SCAN+rVV10": 1.68, "HSE06-D3(BJ)": 2.12}, "band_edges_from_the_vacuum_eV": {"r²SCAN+rVV10": {"highest_filled": -5.11, "lowest_empty": -3.44}, "HSE06-D3(BJ)": {"highest_filled": -5.37, "lowest_empty": -3.26}}, "dipole_e_Å": 0.09}, {"state": "the arriving gas", "is": "a molecule of H₂O₂", "lengths_Å": {"O85–O86": 1.45}, "stiff_vibrations_per_cm": [1335, 1441, 3755, 3759], "bonded_neighbours_Å": {"O85": "H87 0.97, O86 1.45", "O86": "H88 0.97, O85 1.45"}, "loewdin_charges_e": {"O85": -0.36, "O86": -0.36, "mean of all atoms": 0.04}, "homo_lumo_gap_eV": {"r²SCAN+rVV10": 5.96, "HSE06-D3(BJ)": 7.36}}, {"state": "the surface after the step", "is": "a minimum", "energy_eV": -4.99, "lengths_Å": {"Si49–O85": 1.65, "Si41–O86": 1.69, "O85–O86": 4.21, "Si49–Si41": 3.83}, "stiff_vibrations_per_cm": [2140, 3723, 3733, 3772, 3835], "bonded_neighbours_Å": {"Si41": "O86 1.69, Si37 2.32, Si50 2.32, Si34 2.40", "Si49": "O80 1.64, O85 1.65, O82 1.65, Si48 2.35", "O85": "H87 0.96, Si49 1.65", "O86": "H88 0.97, Si41 1.69"}, "loewdin_charges_e": {"Si41": 0.57, "Si49": 1.49, "O85": -0.76, "O86": -0.72, "mean of all atoms": 0.04}, "gap_eV": {"r²SCAN+rVV10": 1.86, "HSE06-D3(BJ)": 2.3}, "band_edges_from_the_vacuum_eV": {"r²SCAN+rVV10": {"highest_filled": -5.33, "lowest_empty": -3.47}, "HSE06-D3(BJ)": {"highest_filled": -5.6, "lowest_empty": -3.3}}, "dipole_e_Å": 0.0}]}, "structures": {"about": "Positions in Å of the reacting groups and the atoms that hold them, with the vacuum along +z. The minima and saddles are r²SCAN+rVV10's. The slab is periodic in its plane, so two bonded atoms may be printed a cell apart.", "the surface before the step": "Si34 2.72 8.18 12.46; Si37 5.39 5.40 12.29; Si41 4.13 6.76 13.73; Si48 1.40 4.03 13.74; Si49 2.64 5.53 15.08; Si50 5.94 7.66 14.95; O80 1.60 6.68 15.65; O82 3.25 4.87 16.45", "the surface after the step": "Si34 2.72 8.10 12.53; Si37 5.47 5.40 12.22; Si41 4.30 6.73 13.72; Si48 1.28 4.04 13.80; Si49 1.51 5.18 15.84; Si50 6.03 7.73 14.90; O80 2.40 4.31 16.91; O82 1.88 6.79 15.86; O85 -0.02 5.23 16.45; O86 3.88 5.57 14.88; H87 -0.39 4.40 16.74; H88 3.89 5.98 15.75"}, "run_times": ["relaxations with the learned potential PET-MAD and D3(BJ), 2 runs (81 to 84 atoms): 64 to 135 s each on 8 vCPUs (AMD EPYC, Intel Xeon).", "r²SCAN+rVV10 relaxation, with the learned potential PET-MAD choosing the steps, 15 runs (81 to 88 atoms): 33 to 156 s each on 16 vCPUs (AMD EPYC, Intel Xeon).", "r²SCAN+rVV10 single point, with a search for lower electronic states, 18 runs (81 to 88 atoms): 48 to 220 s each on 16 vCPUs (AMD EPYC, AMD EPYC 9755, Intel Xeon).", "search for the lowest product with the learned potential PET-MAD and D3(BJ), 2 runs (84 to 88 atoms): 176 to 374 s each on 16 vCPUs (AMD EPYC).", "r²SCAN+rVV10 relaxation of a molecule in the DFT code, with the learned potential PET-MAD choosing the steps, 2 runs (3 to 4 atoms): 9 to 34 s each on 8 vCPUs (AMD EPYC, Intel Xeon).", "r²SCAN+rVV10 single point of a molecule in the DFT code, with a search for lower electronic states, 2 runs (3 to 4 atoms): 13 to 22 s each on 8 vCPUs (AMD EPYC).", "search for the step's paths with the learned potential PET-MAD and D3(BJ), 2 runs (88 atoms): 2,238 to 4,051 s each on 16 vCPUs (AMD EPYC, Intel Xeon).", "starts for a second search with the learned potential PET-MAD and D3(BJ), 2 runs (88 atoms): 258 to 277 s each on 8 vCPUs (AMD EPYC).", "searches for saddles and their ends with a learned potential, and not DFT, 2 runs (88 atoms): 108 to 289 s each on one shared H100.", "rev-vdW-DF2 single point of a molecule in the DFT code, with a search for lower electronic states (4 atoms): 14 s on 8 vCPUs (AMD EPYC).", "RPBE single point of a molecule in the DFT code, with a search for lower electronic states (4 atoms): 11 s on 8 vCPUs (AMD EPYC).", "HSE06-D3(BJ) single point of a molecule in the DFT code, with a search for lower electronic states (4 atoms): 21 s on 8 vCPUs (AMD EPYC).", "ωB97M-V single point of a molecule in the DFT code, with a search for lower electronic states (4 atoms): 61 s on 8 vCPUs (AMD EPYC).", "rev-vdW-DF2 single point, with a search for lower electronic states, 3 runs (84 to 88 atoms): 32 to 203 s each on 16 vCPUs (AMD EPYC, Intel Xeon).", "RPBE single point, with a search for lower electronic states, 3 runs (84 to 88 atoms): 32 to 125 s each on 16 vCPUs (AMD EPYC, Intel Xeon).", "HSE06-D3(BJ) single point, with a search for lower electronic states, 3 runs (84 to 88 atoms): 615 to 1,183 s each on 16 vCPUs (AMD EPYC 9755, Intel Xeon).", "ωB97M-V single point, with a search for lower electronic states, 2 runs (84 to 88 atoms): 2,288 to 2,514 s each on 16 vCPUs (Intel Xeon).", "r²SCAN+rVV10 force constants by finite differences in the DFT code, 6 runs (84 to 88 atoms): 491 to 3,463 s each on 16 vCPUs (Intel Xeon, Intel Xeon 6975P-C).", "r²SCAN+rVV10 force constants by finite differences in the DFT code (4 atoms): 80 s on 8 vCPUs (AMD EPYC).", "r²SCAN+rVV10 search for saddles and their ends in the DFT code, with the learned potential PET-MAD choosing the steps (88 atoms): 1,308 s on 16 vCPUs (AMD EPYC).", "rev-vdW-DF2 single points on 3 structures in the DFT code, with a search for lower electronic states (88 atoms): 270 s on 16 vCPUs (AMD EPYC).", "RPBE single points on 3 structures in the DFT code, with a search for lower electronic states (88 atoms): 122 s on 16 vCPUs (AMD EPYC).", "HSE06-D3(BJ) single points on 3 structures in the DFT code, with a search for lower electronic states (88 atoms): 3,022 s on 16 vCPUs (Intel Xeon).", "single points of a molecule or a capped cluster in HSE06-D3(BJ), ωB97M-V, r²SCAN+rVV10, in a triple-zeta basis, in the DFT code, 5 runs (4 to 26 atoms): 7 to 65 s each on 8 vCPUs (AMD EPYC, AMD EPYC 9755, Intel Xeon).", "CCSD(T) of a molecule or a capped cluster in a triple-zeta basis, with MP2 in a quadruple-zeta one, in the DFT code (22 atoms): 108 s on 16 vCPUs (AMD EPYC).", "CCSD(T) of a molecule or a capped cluster in a triple-zeta basis, with MP2 in a quadruple-zeta one, in the DFT code (4 atoms): 7 s on 8 vCPUs (AMD EPYC).", "CCSD(T) of a molecule or a capped cluster in a triple-zeta basis, with MP2 in a quadruple-zeta one, in the DFT code, 3 runs (26 atoms): 176 to 423 s each on 32 vCPUs (Intel Xeon).", "search for open lines to the bond with the learned potential PET-MAD and D3(BJ) (88 atoms): 779 s on 16 vCPUs (AMD EPYC).", "search for an intact product with the learned potential PET-MAD and D3(BJ) (88 atoms): 669 s on 16 vCPUs (AMD EPYC)."]}